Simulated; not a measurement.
{"formula": "GeSi7O16", "space_group": "P3_121", "property": "surface energy and band edges", "of": {"face": "(0 1 -1 1)", "terminations": ["3 O, with O at 0.13 Å beneath it as cut", "4 O, with Ge2Si10O16 at 1.31 Å beneath it as cut"]}, "method": {"name": "r²SCAN on a slab, with HSE06 for the band edges that are marked so", "program": "dft", "known_error": "In our tests on ten faces, ionisation energies were on average 0.4 eV off in HSE06 and 0.8 in r²SCAN, and up to 1.1 and 1.7 too low (MgO), and seven faces' affinities 0.3 and 0.4 eV off on average, and up to 0.9 and 1.2; the surface energy is untested."}, "notes": ["The cut parts groups that share a corner in the crystal, and leaves the bridging O on only one of them. Such a face may bond again in a way that wasn't found, and lie much lower.", "The band edges are the crystal's own, and leave out the face's states in the gap, which either side may hold.", "The cut breaks 5.1 Si–O (1.61 to 1.62 Å) and 0.7 Ge–O (1.73 Å) bonds per nm², for the two new faces together.", "The slab's two sides differ, so its energy and stress are their means, and any pair of numbers is in the order of the terminations.", "The slab is bare and stoichiometric. A learned potential (PET-OMat) chose its cut and starting positions, from which r²SCAN relaxed it, with its middle held. A reconstruction may have been missed.", "The remaining notes are on the crystal's structure and ground state.", "The gap in r²SCAN is typically 20 to 30% too narrow, by our tests."], "caution": "Some of these results are doubtful; see the notes after them.", "structure": {"cell": {"a": 9.863, "c": 10.869}, "sites": [["Ge", "3a", 0.2342, 0, "1/3"], ["Si", "3a", 0.7353, 0, "1/3"], ["Si", "3b", 0.236, 0, "5/6"], ["Si", "3b", 0.7286, 0, "5/6"], ["Si", "6c", 0.2319, 0.5015, 0.3364], ["Si", "6c", 0.2345, 0.501, 0.8372], ["O", "6c", 0.0569, 0.8515, 0.28], ["O", "6c", 0.0657, 0.3689, 0.7857], ["O", "6c", 0.0721, 0.3667, 0.2747], ["O", "6c", 0.0735, 0.8663, 0.7739], ["O", "6c", 0.1336, 0.7057, 0.6092], ["O", "6c", 0.1417, 0.7081, 0.1136], ["O", "6c", 0.2057, 0.6379, 0.3937], ["O", "6c", 0.2106, 0.6373, 0.8961]], "relaxed_in": "r²SCAN", "starting_structure": "an ordered model of a disordered alloy, made by putting other elements into a structure from the Materials Project or the Crystallography Open Database and relaxing it with the learned potential PET-OMat", "slab": {"atoms": 216, "thickness_A": 20.1, "surface_cell": {"a": 9.86, "b": 14.68, "gamma": 109.6}}}, "values": {"mean_surface_energy_J_per_m2": 1.19, "ionisation_energy_eV": [8.34, 9.42], "electron_affinity_eV": [2.26, 3.35], "ionisation_energy_hse06_eV": [9.21, 10.3], "electron_affinity_hse06_eV": [1.91, 3.01], "filled_surface_states_above_valence_top_eV": 2.98, "empty_surface_states_below_conduction_bottom_eV": 0.63, "mean_tensile_surface_stress_averaged_over_directions_N_per_m": 0.8, "outer_atoms_move_out_from_slab_middle_A": [{"O": {"least": -0.35, "greatest": -0.25}}, {"O": {"least": -0.38, "greatest": -0.21}}]}, "ground_state": {"method": "r²SCAN", "program": "dft", "energy_above_hull_meV_per_atom": 13, "magnetic_order": "none"}, "notes_on_the_results": {"notes": ["Relaxing forms new Si–O bonds of 1.67 Å in place of severed ones.", "It moves O atoms by up to 2.0 Å, so the values are of a face that has rearranged, and may no longer end as it was cut.", "The surface energy isn't converged with thickness: a thinner slab gives 1.31 J/m².", "The face's states suggest that broken Ge–O and Si–O bonds are left dangling, and a face that rebonds can have a far lower energy and other band edges.", "The gap is wider than any in our tests, so the band edges may be off by more than in those.", "The surface stress isn't converged with thickness: a thinner slab gives 0.4 N/m."]}, "run_times": {"this_property": ["The learned potential PET-OMat, first guess at the structure, which DFT may not use (72 atoms): 12 s on 4 vCPUs (AMD EPYC).", "The learned potential PET-OMat, screening and relaxations of candidate slabs, 2 runs: 4.9 min (at most 128 atoms, 1 face) and 8.0 min (at most 200 atoms, 3 faces) on 16 vCPUs.", "r²SCAN single point, 5 runs: from 26 s (72 atoms, 24 k-points) to 3.2 min (216 atoms, 6 k-points, cell with vacuum) on 16 vCPUs (AMD EPYC), summing to 7.7 min.", "r²SCAN relaxation in a fixed cell, 2 runs (4 k-points, cell with vacuum): 78 s (144 atoms, 7 steps) and 3.7 min (216 atoms, 9 steps) on 16 vCPUs (AMD EPYC).", "r²SCAN single point with band energies, 2 runs: 13 s (72 atoms, 9 k-points, bands at 1 k-point) and 6.5 min (216 atoms, 6 k-points, bands at 14 k-points, cell with vacuum) on 16 vCPUs (AMD EPYC).", "HSE06 single point with band energies (72 atoms, 9 k-points, bands at 1 k-point): 66 s on 32 vCPUs (AMD EPYC).", "HSE06 single point (144 atoms, 2 k-points, cell with vacuum): 15 min on 32 vCPUs (AMD EPYC).", "Together these used 17 vCPU-hours."]}}